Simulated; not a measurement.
{"formula": "Co3NiAs12", "space_group": "R-3", "property": "relaxed structure and formation energy", "method": {"name": "r²SCAN", "program": "dft", "known_error": "On magnetic metals in our tests, it missed measured formation enthalpies by 0.08 eV per atom and volumes by 2% on average. Its competing phases and elements may have used any of our builds. Put on one zero, their energies agreed within 0.13 meV per atom in nine of ten, but about one magnetic run in fifty ended in another state."}, "notes": ["A learned potential took the relaxation's first steps, and DFT finished it. No distortion of lower symmetry was looked for, except any that an order of spins or orbitals brings, so the crystal may be unstable against one.", "The hull is built from a list of measured and predicted phases of these elements, in the same method. Most of those were relaxed by a learned potential and then loosely by DFT, which in a few left the potential's cell as it was.", "In our tests the cohesive energies of 22 transition metals missed by 0.4 eV per atom on average, and a compound carries its elements' errors in proportion.", "The states at the Fermi level are averaged over about 0.1 eV.", "A label such as As1 counts that element's sites, in the structure's order.", "Our list of phases has no other structure of this formula, so none was compared.", "r²SCAN puts the magnetic metals Cr, Fe and Co too low in energy beside many of their compounds, so one that has been made can seem unstable, most of all where that element is among its competing phases. In our tests, the formation energies of CoSb, Co₂P, Zr₂Co, HfCo₂, FeGe, FeSi and Cr₃Si lay about 0.1 to 0.2 eV per atom above measured ones, but those of Pt's alloys with Cr or Fe (CrPt₃, FePt, FePt₃ and Fe₃Pt) lay about as far below."], "caution": "Some of these results are doubtful; see the notes after them.", "values": {"formation_energy_eV_per_atom": -0.251, "energy_above_hull_meV_per_atom": 15, "cohesive_energy_eV_per_atom": 3.58, "band_gap_eV": 0.0, "states_at_fermi_level_per_eV_per_atom": 0.29, "unenhanced_sommerfeld_coefficient_mJ_per_K2_per_mol_of_atoms": 0.69, "density_g_per_cm3": 6.75, "volume_Å3_per_atom": 17.45, "magnetic_order": "ferromagnetic", "kind_of_order_is_decided_in_this_method": false, "net_moment_μB_per_formula_unit": 0.63, "dimensions_of_bonding": 3, "is_polar": false, "nearest_neighbours_Å": {"Co–As": 2.33, "Ni–As": 2.37}, "neighbours": {"Co": "6 As (2 at 2.33 and 4 at 2.34 Å) [CoAs₆ octahedron, angles 84 to 96°]", "Ni": "6 As at 2.37 Å [NiAs₆ octahedron, angles 84 to 96°]", "As1": "1 Co at 2.33 Å, 1 Ni at 2.37 Å and 2 As at 2.48 and 2.59 Å", "As2": "2 Co at 2.34 Å and 2 As at 2.48 and 2.59 Å"}, "lowest_mixture_of_other_formulas": [{"formula": "CoAs3", "space_group": "Im-3", "share_of_atoms": 0.75, "formation_energy_eV_per_atom": -0.285, "structure_is_from": "the Materials Project"}, {"formula": "NiAs2", "space_group": "Pnnm", "share_of_atoms": 0.188, "formation_energy_eV_per_atom": -0.28, "structure_is_from": "the Materials Project"}, {"formula": "As", "share_of_atoms": 0.062}], "energy_above_that_mixture_meV_per_atom": 15}, "structure": {"cell": {"a": 11.657, "c": 7.119}, "sites": [["Co", "9d", 0.5, 0, 0.5], ["Ni", "3b", 0, 0, 0.5], ["As", "18f", 0.0137, 0.1805, 0.3279], ["As", "18f", 0.0555, 0.6031, 0.794]], "relaxed_in": "r²SCAN", "before_relaxation": {"source": "a guess, made by putting other elements into another crystal's structure, and relaxing or resizing it with learned potentials", "space_group": "R-3", "cell": {"a": 11.641, "c": 7.115}, "sites": [["Co", "9d", 0.5, 0, 0.5], ["Ni", "3b", 0, 0, 0.5], ["As", "18f", 0.0134, 0.1799, 0.3274], ["As", "18f", 0.0562, 0.6036, 0.7934]]}}, "notes_on_the_results": {"notes": ["Through its 6 As, Co shares corners with 4 Co (Co–As–Co 123°) and 2 Ni. Through its 6 As, Ni shares corners with 6 Co.", "The formation energy is relative to ferromagnetic fcc Co (lower in r²SCAN than its usual form), ferromagnetic fcc Ni and black As (not its usual form).", "The relaxed crystal is itself among the listed phases, one built by analogy with a form of Co₃NiSb₁₂.", "The magnetic order is undecided, since the lowest states are too close to rank with confidence. DFT often gives a metal weak moments that the real one lacks, so this one's may not be real."]}, "run_times": {"relaxation_and_ground_state": ["The learned potential PET-OMat, first guess at the structure, which DFT may not use (16 atoms): 9 s on 4 vCPUs (AMD EPYC).", "r²SCAN single point, 2 runs (16 atoms): 15 s (5×5×5 k-mesh, light settings) and 28 s (32 k-points, spin-polarised) on 4 vCPUs (Intel Xeon).", "r²SCAN single point, 10 runs: from 8 s (16 atoms, 5×5×5 k-mesh, spin-polarised, light settings) to 46 s (32 atoms, 80 k-points, spin-polarised, light settings) on 16 vCPUs, summing to 4.7 min.", "r²SCAN relaxation (16 atoms, 175 k-points, spin-polarised, 5 steps): 26 s on 16 vCPUs (AMD EPYC).", "r²SCAN single point with band energies (16 atoms, 7×7×7 k-mesh, bands at 149 k-points, spin-polarised): 76 s on 16 vCPUs (Intel Xeon).", "Together these used 1.8 vCPU-hours."]}}